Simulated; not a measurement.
{"material": "amorphous In₅₁Sn₃₂Ga₁₇ oxide", "family": "amorphous oxide semiconductors", "design": {"base": "In", "second": "Sn", "second_percent": 32, "third": "Ga", "third_percent": 17, "fourth": null, "fourth_percent": 0}, "nominal_atomic_percent": {"Ga": 6.39, "In": 19.17, "O": 62.41, "Sn": 12.03}, "method": "One cell of this glass, which learned potentials quenched from the melt and DFT then relaxed. One cell's values scatter about the glass's. Springs kept the hot anions from pairing. So fast a quench leaves more disorder than a real glass has, and the composition may really crystallise or unmix. VASP then calculated the cells in r²SCAN+rVV10 at one k-point, without spin. A cell counts as relaxed if no force is over 0.15 eV/Å. A learned potential proposes how the ions follow a strain or a field, and directions in which it slides are pinned. That can leave one cell's modulus a fifth too high. The moduli are Voigt's averages, an upper bound. Neighbours are counted within 1.32 times the cation's usual distance to its three nearest anions, and their means are over the cations. The mean bond length averages each kind of bond's median. The formation energy is from the elements' crystals and molecules, whose runs had their own cutoff and k-meshes, with no correction. The electrons' responses are plain r²SCAN's. ε∞ is from our DFT code, by perturbation theory on a 3×3×3 mesh, with the cells as VASP had relaxed them. The ions' part of κ is VASP's, with Born charges from a finite field at one k-point. The spectrum is VASP's, of independent electrons on a 3×3×3 mesh, with the empty bands raised by HSE06's shift. Tauc's line is fitted where α is 30,000 to 200,000 per cm, and no gap is given where it ends well below the cells' lowest transitions. The index is at 633 nm, from our DFT code's ε∞, with that spectrum's dispersion.", "check_against_measurements": {"summary": "Against measurements on dense films and bulk glasses of oxides and oxynitrides, this method's mean error, and its root-mean-square error in a change, were: density 1% low and 5% (45 cases); Young's modulus 18% low and 21% (29 cases); index 1% high and 3% (34 cases); dielectric constant κ 3% low and 37% (76 cases); Tauc gap 13% low and 23% (31 cases, and 1 with no value). Over amorphous materials of all sorts, they were 1% high and 2% for 50 bond lengths, and 1% high and 13% for 53 coordination numbers. No formation energy or thermal conductivity was compared. Those cases had ε∞ from VASP's finite field at one k-point, so the index and κ with our DFT code's ε∞ haven't been compared with measurements.", "properties": {"density": {"bar": "met", "least_change_taken_as_resolved": "12%"}, "Young's modulus": {"bar": "missed, with an error in a change of 21% (23% among films), against a bar of 11% and 64% for predicting no change", "least_change_taken_as_resolved": "26%"}, "refractive index": {"bar": "missed, with an error in a change of 4.1% among films, against a bar of 3.5% and 19% for predicting no change", "least_change_taken_as_resolved": "7%"}, "dielectric constant κ": {"bar": "missed, with an error in a change of 37% (45% among films), against a bar of 15% and 90% for predicting no change", "least_change_taken_as_resolved": "57%"}, "mean bond length": {"bar": "missed, with an error in a change of 2.7% among films, against a bar of 2% and 22% for predicting no change", "least_change_taken_as_resolved": "4%"}, "mean coordination number": {"bar": "missed, with an error in a change of 13% (15% among films), against a bar of 10% and 69% for predicting no change", "least_change_taken_as_resolved": "17%"}}}, "atoms_in_the_cell": {"Ga": 7, "In": 19, "O": 63, "Sn": 12}, "density_g_per_cm3": 6.427, "youngs_modulus_gpa": 117.857, "mean_coordination": 5.5, "mean_bond_length_angstrom": 2.09, "formation_energy_ev_per_atom": -1.792, "static_dielectric_constant": 13.712, "refractive_index": 2.124, "bulk_modulus_gpa": 108.53, "shear_modulus_gpa": 44.676, "electronic_dielectric_constant": 4.256, "hse06_gap_between_levels_at_gamma_ev": 2.161, "failures": [], "structure_from_the_learned_potential": {"cubic_cell_side_angstrom": 10.976, "positions_angstrom": {"Ga": [[9.743, 1.537, 2.559], [1.633, 7.159, 3.495], [0.481, 2.204, 10.669], [7.913, 9.894, 3.429], [4.136, 5.284, 7.088], [8.121, 5.919, 7.391], [1.39, 3.876, 3.098]], "In": [[0.779, 10.836, 8.093], [3.038, 8.392, 9.925], [6.29, 9.144, 0.293], [5.878, 8.004, 7.571], [10.703, 5.094, 9.278], [0.421, 5.179, 5.958], [6.11, 2.797, 7.151], [4.312, 9.536, 3.641], [3.308, 1.764, 1.951], [4.212, 3.503, 4.546], [7.679, 10.865, 7.87], [9.079, 3.118, 6.284], [5.98, 5.939, 10.161], [6.863, 5.374, 4.577], [2.112, 3.031, 7.856], [2.327, 8.352, 6.641], [4.077, 0.155, 6.967], [6.524, 2.098, 1.258], [1.158, 10.495, 1.942]], "O": [[7.132, 0.229, 0.569], [7.553, 4.144, 7.858], [2.748, 3.844, 1.854], [7.781, 1.324, 6.358], [10.074, 0.017, 1.461], [6.511, 7.3, 3.507], [9.697, 6.584, 8.281], [8.407, 0.702, 3.605], [8.351, 5.339, 2.975], [3.415, 9.729, 5.538], [7.988, 9.101, 1.756], [0.219, 0.734, 3.476], [9.06, 8.633, 4.155], [7.211, 6.904, 8.798], [2.198, 1.169, 6.702], [6.243, 10.376, 4.109], [4.887, 4.773, 8.731], [5.388, 2.104, 3.039], [8.606, 9.033, 7.004], [7.005, 1.675, 8.912], [5.099, 5.0, 3.326], [4.635, 1.685, 0.359], [1.486, 1.376, 0.95], [6.404, 3.689, 10.674], [3.461, 7.507, 3.628], [1.268, 5.385, 4.114], [10.028, 8.733, 10.686], [5.044, 8.167, 9.736], [9.572, 1.825, 10.587], [6.683, 6.876, 0.894], [7.481, 3.287, 4.825], [0.264, 8.726, 7.631], [2.778, 3.676, 9.939], [9.305, 5.239, 5.988], [0.631, 8.541, 2.643], [6.934, 6.721, 6.223], [1.178, 1.622, 9.085], [4.287, 2.072, 8.158], [2.397, 2.518, 3.979], [1.196, 4.978, 7.85], [4.795, 8.753, 1.69], [7.723, 9.493, 9.675], [5.051, 1.671, 5.656], [8.411, 2.727, 1.819], [2.701, 9.746, 8.27], [9.93, 3.29, 8.299], [1.736, 9.239, 0.25], [3.897, 7.097, 7.24], [1.613, 6.324, 1.742], [8.863, 4.724, 10.546], [9.74, 10.685, 8.874], [4.181, 5.986, 0.486], [0.103, 2.962, 5.662], [0.414, 4.11, 0.079], [2.989, 10.926, 2.882], [0.014, 10.795, 6.033], [9.868, 6.512, 1.326], [0.835, 7.636, 5.306], [5.805, 10.054, 7.406], [1.475, 6.674, 10.146], [2.929, 4.163, 6.234], [10.69, 3.316, 2.625], [5.431, 4.478, 6.008]], "Sn": [[8.313, 3.081, 9.508], [1.085, 1.318, 5.081], [0.465, 7.712, 0.76], [8.993, 10.764, 10.837], [10.224, 8.951, 5.739], [2.349, 5.101, 0.321], [9.413, 8.478, 8.805], [6.721, 1.402, 4.5], [9.457, 4.459, 1.496], [4.655, 3.003, 9.864], [4.908, 6.749, 2.298], [8.172, 7.2, 2.305]]}}, "structure_relaxed_by_dft": {"cubic_cell_side_angstrom": 10.965, "positions_angstrom": {"Ga": [[9.73, 1.54, 2.554], [1.634, 7.144, 3.496], [0.481, 2.201, 10.664], [7.897, 9.882, 3.419], [4.132, 5.281, 7.082], [8.11, 5.92, 7.378], [1.393, 3.865, 3.095]], "In": [[0.777, 10.818, 8.089], [3.046, 8.402, 9.929], [6.281, 9.129, 0.29], [5.871, 8.004, 7.575], [10.705, 5.11, 9.28], [0.418, 5.203, 5.958], [6.097, 2.802, 7.147], [4.307, 9.513, 3.643], [3.317, 1.755, 1.959], [4.205, 3.506, 4.538], [7.673, 10.861, 7.859], [9.07, 3.124, 6.268], [6.005, 5.912, 10.162], [6.862, 5.376, 4.579], [2.088, 3.034, 7.836], [2.326, 8.341, 6.646], [4.067, 0.157, 6.971], [6.513, 2.09, 1.242], [1.152, 10.484, 1.949]], "O": [[7.121, 0.221, 0.567], [7.552, 4.145, 7.849], [2.755, 3.838, 1.846], [7.774, 1.327, 6.349], [10.066, 0.015, 1.455], [6.505, 7.306, 3.508], [9.7, 6.577, 8.251], [8.396, 0.702, 3.606], [8.342, 5.329, 2.974], [3.418, 9.709, 5.542], [7.987, 9.094, 1.738], [0.217, 0.736, 3.473], [9.046, 8.6, 4.142], [7.216, 6.899, 8.801], [2.19, 1.162, 6.698], [6.224, 10.371, 4.092], [4.89, 4.765, 8.725], [5.378, 2.104, 3.025], [8.589, 9.013, 6.987], [6.999, 1.681, 8.905], [5.101, 4.991, 3.316], [4.619, 1.664, 0.341], [1.492, 1.375, 0.959], [6.393, 3.688, 10.67], [3.468, 7.483, 3.637], [1.272, 5.371, 4.117], [10.034, 8.726, 10.666], [5.044, 8.163, 9.724], [9.559, 1.816, 10.572], [6.691, 6.861, 0.906], [7.472, 3.286, 4.81], [0.262, 8.705, 7.632], [2.763, 3.677, 9.923], [9.288, 5.246, 5.954], [0.622, 8.531, 2.656], [6.912, 6.735, 6.214], [1.17, 1.619, 9.071], [4.27, 2.066, 8.152], [2.397, 2.504, 3.978], [1.201, 4.99, 7.841], [4.781, 8.739, 1.681], [7.717, 9.471, 9.658], [5.04, 1.671, 5.649], [8.396, 2.729, 1.801], [2.701, 9.743, 8.274], [9.93, 3.303, 8.287], [1.743, 9.232, 0.268], [3.891, 7.095, 7.245], [1.613, 6.317, 1.741], [8.844, 4.732, 10.533], [9.727, 10.681, 8.858], [4.191, 5.964, 0.484], [0.113, 2.964, 5.672], [0.406, 4.109, 0.091], [2.991, 10.9, 2.878], [0.004, 10.768, 6.018], [9.858, 6.512, 1.318], [0.829, 7.613, 5.308], [5.798, 10.056, 7.41], [1.473, 6.673, 10.134], [2.925, 4.159, 6.219], [10.67, 3.318, 2.63], [5.435, 4.481, 6.001]], "Sn": [[8.316, 3.083, 9.494], [1.08, 1.317, 5.08], [0.466, 7.708, 0.764], [8.982, 10.741, 10.826], [10.209, 8.923, 5.732], [2.352, 5.102, 0.318], [9.398, 8.461, 8.793], [6.707, 1.405, 4.49], [9.446, 4.46, 1.494], [4.638, 3.002, 9.856], [4.91, 6.738, 2.294], [8.177, 7.202, 2.319]]}}, "run_times": ["r²SCAN response to a field in our DFT code, 4 runs (101 to 104 atoms): 29 to 36 s each on one H100."]}